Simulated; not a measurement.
{"material": "Lu on InGaAs₂(110)", "family": "semiconductors under one contact", "design": {"semiconductor": "InGaAs2", "face": "(110)", "contact": "Lu"}, "name": "Lu on InGaAs₂(110)", "semiconductor": "InGaAs2", "semiconductor_face": "(110)", "contact": "Lu", "contact_structure": "hcp", "contact_space_group": "P6_3/mmc", "spin": "none, so any magnetic order is left out", "terminating_element": null, "segregated_element": null, "method": "Periodic cells of alternating semiconductor and contact, each with two interfaces and its own orientation of the contact, which takes the strain. The learned potential PET-MAD chose each cell's endings and arrangement. Our DFT code then relaxed all but the semiconductor's middle in r²SCAN (PAW, 480 eV). A barrier joins r²SCAN's Fermi level to the bulk's HSE06 band edges through the electrostatic potential in that middle, with spin–orbit coupling in the valence edge. It and the interface energy are means of the cell's two interfaces. The interface energy is against the bulk semiconductor and the strained contact, whose strain energy is the learned potential's, at the chemical potentials given, which are in the middle of any range that is left free, and against the pure element for any added atoms. That with no reservoir has each cell at the potentials that favour it least, of those that the two crystals allow with the difference between the two mixed elements held as given. A relaxation has settled once its forces are under 0.12 eV/Å and the next step promises under 0.03 eV, or once they are under 0.35 eV/Å and two steps have gained under 0.03 eV.", "check_against_measurements": {"summary": "The calculated electron barriers were compared with 84 published values, for cleanly laid metals and a few silicides on 16 semiconductors, and their difference between two semiconductors under one contact was 0.42 eV off (root mean square), or 0.38 eV without two partly finished cases. Diamond, SiC, GaN and ZnO were then set aside, as their barriers had been 0.6 to 1.2 eV off in separate checks of changing the contact, and on the other eleven it was 0.30 eV off, against 0.58 eV for predicting none, with barriers that were 0.16 eV too low on average, and nearly 0.4 eV on ZnS, ZnTe and CdTe. The difference between two contacts on one III–V crystal was worse than predicting none, and so was that between two nitrides or other such compounds on Si or Ge. On Ge, counting a later comparison, six of the seven contacts that were calculated under 0.35 eV measure 0.49 to 0.60. The ordered alloys, InAs, GaSb, AlSb, AlP, BP, BAs, BeTe, CdSe, the polar faces of CdS, compound contacts on any of these but Si and Ge, hole barriers, interface energies and the effect of changing the face are unchecked.", "properties": {"electron barrier": {"bar": "missed, with an error in a change of 0.42 eV, against a bar of 0.40 and 1.50 for predicting no change, once two partly finished cases are counted", "least_change_taken_as_resolved": "0.45 eV"}}, "failed": {"a barrier's change between two contacts on one III–V crystal": "an error in a change of 0.22 eV, against a bar of 0.40 and 0.17 for predicting no change", "a barrier's change between two nitrides or other such compounds on Si or Ge": "an error in a change of 0.36 eV, against a bar of 0.40 and 0.26 for predicting no change"}}, "known_limit": "Where our DFT code holds a lanthanide's 4f shell in the core, it uses pslibrary's PAW files with an added f projector. That projector was set by agreement with VASP, so a repeat in VASP isn't wholly independent.", "notes": ["arsenic's chemical potential is against its layers as r²SCAN relaxed them, which lie much further apart than in grey arsenic", "the 4f electrons of Lu are held in the core, as for a trivalent atom", "every interface is clean and at 0 K; the search lets the outer 3 to 4 Å of each crystal mix, which for a reactive metal can take up most or all of the contact, as that may be only 11 Å thick", "the search is short and can miss the lowest arrangement, and the barriers have no image lowering or band bending", "the k-mesh is shifted to leave out the zone's centre, so states at a band's very edge aren't sampled; a negative barrier means that the Fermi level lies in the band, and its size is rough", "VASP supplied the band edges' small steps from the k-mesh to the true extrema, and the spin–orbit shift", "the two mixed elements' chemical potentials differ as the energies of formation of InAs and GaAs do, or as nearly as the contact allows", "InGaAs₂ is an ordered crystal, which stands for the alloy with equal parts"], "caution": "Some of these results are doubtful; see the notes after them.", "electron_barrier_eV": -0.14, "hole_barrier_eV": 0.66, "hse06_band_gap_eV": 0.52, "interface_energy_J_per_m2": -3.7, "interface_energy_with_no_reservoir_J_per_m2": -3.46, "values_are": "means over the cells", "cells_without_a_result": 0, "barrier_standard_error_eV": 0.16, "barrier_standard_error_is": "from the difference between a cell's two interfaces", "chemical_potentials_against_the_elements_eV": {"In": -0.36, "Ga": -0.49, "As": -0.36, "Lu": 0.0}, "cells": [{"contact_face": "(10-10)", "contact_strains_percent": [2.8, -6.8], "area_angstrom2": 73.8, "formula": "As44Ga19In19Lu41", "electron_barrier_eV": -0.14, "hole_barrier_eV": 0.66, "interface_energy_J_per_m2": -3.7, "rough_electron_barriers_at_the_semiconductors_upper_and_lower_faces_from_the_field_in_its_middle_eV": [0.02, -0.3], "k_mesh": [4, 4, 1], "largest_force_eV_per_angstrom": 0.085, "relaxation_settled": true, "thickest_mixed_layer_angstrom": 6.3, "contact_atoms": 41, "contact_atoms_over_3.6_angstrom_from_the_semiconductors": 8, "structure_from_the_learned_potential": {"lattice_angstrom": [[4.154, 5.92, 0.0], [-8.308, 5.92, 0.0], [1.741, -3.061, 41.866]], "species": ["Lu", "Lu", "Lu", "Lu", "Ga", "As", "In", "As", "As", "Lu", "Lu", "As", "Lu", "Lu", "Lu", "As", "Ga", "As", "Lu", "As", "Lu", "Lu", "Ga", "As", "As", "As", "In", "In", "In", "Ga", "Ga", "Ga", "As", "As", "As", "As", "In", "As", "In", "As", "In", "Ga", "As", "Ga", "As", "Ga", "As", "As", "In", "As", "In", "As", "In", "Ga", "As", "Ga", "As", "Ga", "As", "As", "In", "As", "In", "As", "In", "Ga", "As", "Ga", "As", "Ga", "As", "As", "As", "As", "In", "In", "In", "Ga", "Ga", "As", "As", "Lu", "As", "Lu", "As", "Lu", "Lu", "In", "Ga", "Ga", "In", "As", "In", "As", "Lu", "Lu", "Lu", "Lu", "Lu", "As", "As", "As", "As", "Lu", "Lu", "Lu", "Lu", "Lu", "Lu", "Lu", "Lu", "Lu", "Lu", "Lu", "Lu", "Lu", "Lu", "Lu", "Lu", "Lu", "Lu", "Lu", "Lu"], "cartesian_positions_angstrom": [[-5.945, 6.602, -18.362], [-3.972, 9.542, -17.568], [0.34, 7.228, -17.229], [-1.634, 4.682, -15.545], [1.721, 2.567, -16.345], [-2.114, 7.685, -16.082], [-4.741, 4.293, -16.282], [-7.3, 5.81, -15.672], [-1.96, 1.919, -15.326], [2.367, 5.02, -15.071], [-4.549, 7.087, -14.964], [0.116, 4.974, -13.482], [0.325, 2.09, -13.712], [-2.682, 10.045, -13.367], [0.212, 7.786, -13.396], [-5.284, 9.015, -13.116], [-4.03, 4.733, -13.586], [-2.085, 7.658, -11.792], [-1.9, 4.811, -11.71], [-1.681, 1.805, -11.611], [1.978, 4.99, -11.38], [-4.734, 6.829, -11.54], [-7.652, 6.272, -11.212], [-4.085, 4.738, -9.498], [-4.257, 10.486, -9.425], [-0.008, 4.635, -9.401], [-2.009, 8.982, -9.503], [-6.592, 8.42, -9.477], [-2.085, 2.924, -9.191], [-4.142, 11.768, -7.265], [-4.09, 5.913, -7.284], [-0.043, 5.917, -7.255], [-2.062, 7.366, -7.371], [2.078, 7.208, -7.218], [-6.22, 7.221, -7.221], [-4.154, 4.557, -5.193], [-2.077, 8.88, -5.193], [-4.154, 10.478, -5.193], [-6.231, 8.88, -5.193], [0.0, 4.557, -5.193], [-2.077, 2.96, -5.193], [-4.154, 5.92, -3.116], [-2.077, 7.283, -3.116], [-8.308, 5.92, -3.116], [-6.231, 7.283, -3.116], [0.0, 5.92, -3.116], [2.077, 7.283, -3.116], [-4.154, 4.557, -1.038], [-2.077, 8.88, -1.038], [-4.154, 10.478, -1.038], [-6.231, 8.88, -1.038], [0.0, 4.557, -1.038], [-2.077, 2.96, -1.038], [-4.154, 5.92, 1.038], [-2.077, 7.283, 1.038], [-8.308, 5.92, 1.038], [-6.231, 7.283, 1.038], [0.0, 5.92, 1.038], [2.077, 7.283, 1.038], [-4.154, 4.557, 3.116], [-2.077, 8.88, 3.116], [-4.154, 10.478, 3.116], [-6.231, 8.88, 3.116], [0.0, 4.557, 3.116], [-2.077, 2.96, 3.116], [-4.154, 5.92, 5.193], [-2.077, 7.283, 5.193], [-8.308, 5.92, 5.193], [-6.231, 7.283, 5.193], [0.0, 5.92, 5.193], [2.077, 7.283, 5.193], [-0.034, 4.566, 7.216], [-4.127, 10.417, 7.221], [-4.171, 4.686, 7.3], [-6.262, 8.854, 7.285], [-1.986, 8.883, 7.22], [-2.154, 3.034, 7.254], [-7.568, 5.36, 9.45], [-0.564, 5.416, 9.484], [-6.168, 7.345, 9.478], [-1.584, 7.818, 9.731], [-4.039, 8.768, 10.67], [-2.023, 3.405, 10.057], [-4.622, 4.74, 10.069], [2.606, 5.078, 10.549], [0.609, 3.172, 11.085], [0.974, 7.157, 11.133], [-1.239, 8.818, 12.622], [-5.439, 7.203, 12.662], [-6.85, 5.087, 12.433], [-2.909, 6.258, 12.368], [0.168, 3.877, 13.757], [2.952, 4.322, 13.281], [2.107, 6.884, 13.748], [-2.574, 3.583, 13.958], [0.543, 1.284, 14.351], [-0.472, 6.414, 14.295], [-3.407, 8.504, 15.055], [-5.313, 5.466, 15.28], [-0.557, 8.746, 15.817], [-2.668, 5.781, 15.858], [-5.84, 8.05, 16.344], [-3.774, 11.025, 16.289], [2.128, 6.802, 16.675], [0.118, 3.839, 16.696], [-4.107, 6.81, 18.326], [-2.043, 9.777, 18.234], [-1.045, 6.845, 17.777], [3.167, 3.91, 18.417], [-3.047, 3.852, 17.819], [0.98, 0.96, 18.377], [0.895, 5.466, 19.589], [-3.344, 8.423, 21.289], [-1.221, 2.453, 19.861], [-5.52, 5.495, 20.981], [-2.215, 5.33, 20.943], [1.669, 2.924, 21.254], [-0.166, 8.377, 20.546], [3.764, 5.734, 21.556], [-0.975, 2.95, 23.299], [-5.671, 7.147, 23.641], [0.641, 6.121, 22.659], [-3.047, 10.108, 24.204]]}, "structure_relaxed_in_r2scan": {"lattice_angstrom": [[4.154, 5.92, 0.0], [-8.308, 5.92, 0.0], [1.658, -3.278, 42.14]], "species": ["Lu", "Lu", "Lu", "Lu", "Ga", "As", "In", "As", "As", "Lu", "Lu", "As", "Lu", "Lu", "Lu", "As", "Ga", "As", "Lu", "As", "Lu", "Lu", "Ga", "As", "As", "As", "In", "In", "In", "Ga", "Ga", "Ga", "As", "As", "As", "As", "In", "As", "In", "As", "In", "Ga", "As", "Ga", "As", "Ga", "As", "As", "In", "As", "In", "As", "In", "Ga", "As", "Ga", "As", "Ga", "As", "As", "In", "As", "In", "As", "In", "Ga", "As", "Ga", "As", "Ga", "As", "As", "As", "As", "In", "In", "In", "Ga", "Ga", "As", "As", "Lu", "As", "Lu", "As", "Lu", "Lu", "In", "Ga", "Ga", "In", "As", "In", "As", "Lu", "Lu", "Lu", "Lu", "Lu", "As", "As", "As", "As", "Lu", "Lu", "Lu", "Lu", "Lu", "Lu", "Lu", "Lu", "Lu", "Lu", "Lu", "Lu", "Lu", "Lu", "Lu", "Lu", "Lu", "Lu", "Lu", "Lu"], "cartesian_positions_angstrom": [[-5.919, 6.656, -18.512], [-3.598, 9.524, -17.492], [0.138, 7.601, -17.014], [-1.843, 4.828, -15.373], [2.011, 2.922, -16.821], [-2.149, 7.696, -15.561], [-4.63, 4.543, -16.746], [-7.344, 5.81, -15.7], [-2.013, 1.986, -15.232], [2.378, 5.091, -15.084], [-4.782, 7.053, -15.105], [0.103, 4.954, -13.45], [0.287, 2.067, -13.69], [-2.729, 9.841, -13.543], [0.14, 7.778, -13.293], [-5.362, 8.947, -13.207], [-4.135, 4.727, -13.561], [-2.138, 7.609, -11.695], [-1.891, 4.798, -11.618], [-1.679, 1.776, -11.578], [2.008, 4.947, -11.393], [-4.765, 6.771, -11.59], [-7.665, 6.177, -11.309], [-4.11, 4.727, -9.496], [-4.226, 10.5, -9.424], [0.026, 4.555, -9.375], [-2.018, 8.949, -9.461], [-6.478, 8.392, -9.518], [-2.102, 2.896, -9.182], [-4.134, 11.774, -7.286], [-4.106, 5.901, -7.295], [-0.04, 5.891, -7.281], [-2.066, 7.336, -7.329], [2.069, 7.201, -7.201], [-6.222, 7.22, -7.213], [-4.154, 4.557, -5.193], [-2.077, 8.88, -5.193], [-4.154, 10.478, -5.193], [-6.231, 8.88, -5.193], [0.0, 4.557, -5.193], [-2.077, 2.96, -5.193], [-4.154, 5.92, -3.116], [-2.077, 7.283, -3.116], [-8.308, 5.92, -3.116], [-6.231, 7.283, -3.116], [0.0, 5.92, -3.116], [2.077, 7.283, -3.116], [-4.154, 4.557, -1.038], [-2.077, 8.88, -1.038], [-4.154, 10.478, -1.038], [-6.231, 8.88, -1.038], [0.0, 4.557, -1.038], [-2.077, 2.96, -1.038], [-4.154, 5.92, 1.038], [-2.077, 7.283, 1.038], [-8.308, 5.92, 1.038], [-6.231, 7.283, 1.038], [0.0, 5.92, 1.038], [2.077, 7.283, 1.038], [-4.154, 4.557, 3.116], [-2.077, 8.88, 3.116], [-4.154, 10.478, 3.116], [-6.231, 8.88, 3.116], [0.0, 4.557, 3.116], [-2.077, 2.96, 3.116], [-4.154, 5.92, 5.193], [-2.077, 7.283, 5.193], [-8.308, 5.92, 5.193], [-6.231, 7.283, 5.193], [0.0, 5.92, 5.193], [2.077, 7.283, 5.193], [-0.029, 4.617, 7.257], [-4.128, 10.45, 7.188], [-4.143, 4.708, 7.278], [-6.262, 8.904, 7.271], [-1.974, 8.934, 7.186], [-2.129, 3.046, 7.257], [-7.474, 5.269, 9.437], [-0.657, 5.411, 9.587], [-6.138, 7.336, 9.439], [-1.576, 7.78, 9.645], [-3.984, 8.719, 10.653], [-2.068, 3.36, 10.04], [-4.658, 4.644, 10.047], [2.68, 5.042, 10.458], [0.634, 3.226, 11.019], [1.066, 7.065, 11.148], [-1.251, 8.576, 12.49], [-5.77, 7.133, 12.204], [-6.653, 4.88, 12.817], [-3.179, 6.175, 12.516], [0.182, 3.816, 13.775], [2.941, 4.347, 13.143], [2.076, 6.829, 13.823], [-2.599, 3.533, 14.071], [0.551, 1.182, 14.324], [-0.561, 6.367, 14.32], [-3.381, 8.627, 15.125], [-5.279, 5.429, 15.436], [-0.547, 8.717, 15.91], [-2.672, 5.807, 16.003], [-5.812, 8.025, 16.298], [-3.751, 11.051, 16.388], [2.128, 6.738, 16.714], [0.143, 3.832, 16.678], [-4.101, 6.799, 18.49], [-2.057, 9.81, 18.45], [-1.032, 6.861, 17.898], [3.174, 3.867, 18.417], [-3.007, 3.812, 17.939], [1.011, 1.009, 18.4], [0.911, 5.366, 19.566], [-3.276, 8.372, 21.53], [-1.166, 2.401, 19.988], [-5.471, 5.501, 21.294], [-2.174, 5.224, 21.124], [1.741, 2.83, 21.282], [-0.113, 8.322, 20.661], [3.83, 5.619, 21.523], [-0.932, 2.895, 23.512], [-5.998, 7.379, 23.91], [0.669, 5.883, 22.601], [-3.078, 10.134, 24.584]]}}], "notes_on_the_results": {"notes": ["in cell 1 the two interfaces together are rich in the semiconductor's anions, as the search could choose among a face's endings and add atoms; a real contact with fewer to draw on could have another barrier", "at electron barriers under 0.17 eV the Fermi level is inside r²SCAN's own conduction band, whose electrons may hold the barrier up", "in its cell the two crystals have mixed, so the interface isn't abrupt: the barrier there is that of the mixed layer found, and not of the contact's own crystal and face, and the interface energy includes the heat of that reaction, as far as this thin cell and short search let it go", "the search could add or remove atoms at the chemical potentials given, as if from a reservoir, and the interface energy includes what that gained; had the two crystals been their only source, with pure elements left over or the alloy's proportions shifted, the same cells would give −3.46 J/m², or less if those elements reacted in turn", "in cell 1 the thin contact has sheared, changed its structure or lost its order, as most atoms in its middle have left its crystal's sites, and the interface energy includes what that gained", "the calculated gap is 0.2 to 0.4 eV narrower than the measured one"]}, "run_times": ["structure search with the learned potential PET-MAD, 3 runs (123 to 159 atoms): 561 to 589 s each on 16 vCPUs (AMD EPYC, Intel Xeon).", "r²SCAN relaxation in our DFT code (123 atoms): 4,542 s on 16 vCPUs (Intel Xeon).", "r²SCAN single point in our DFT code (123 atoms): 508 s on 60 vCPUs (AMD EPYC)."]}